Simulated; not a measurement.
{"formula": "MgCoIr", "space_group": "Imma", "property": "a calculation that gave no result", "of": {"calculation": "magnetocrystalline anisotropy", "settings": {"functional": "r2SCAN", "self-consistent": false}}, "method": {"name": "magnetocrystalline anisotropy, for the crystal as relaxed in r²SCAN", "program": "dft"}, "notes": ["The remaining notes are on the crystal's structure and ground state.", "r²SCAN puts the magnetic metals Cr, Fe and Co too low in energy beside many of their compounds, so one that has been made can seem unstable, most of all where that element is among its competing phases.", "r²SCAN can give a metal moments that are too large, or that the real one lacks, and can choose the wrong order."], "structure": {"cell": {"a": 4.929, "b": 5.309, "c": 6.791}, "sites": [["Mg", "4e", 0, 0.25, 0.6274], ["Co", "4c", 0.25, 0.25, 0.25], ["Ir", "4a", 0, 0, 0]], "relaxed_in": "r²SCAN", "starting_structure": "a calculated one from the Alexandria database"}, "ground_state": {"method": "r²SCAN", "program": "dft", "energy_above_hull_meV_per_atom": 78, "magnetic_order": "antiferromagnetic"}, "notes_on_the_results": {"notes": ["The anisotropy is not settled, since spin–orbit coupling cants the spins or mixes the levels too strongly for second variation to hold. Second variation gives K = 47.93 MJ/m³, which isn't given as a value. Spin–orbit coupling is added to the collinear state by second variation. In r²SCAN the spin moments within atomic spheres are Co ±1.70 μB. The finest k-mesh has 4,096 points, with 60 empty bands and a smearing of 0.1 eV."]}, "run_times": {"this_calculation": ["r²SCAN single point with force-theorem magnetic anisotropy, 2 runs (6 atoms, 8×8×8 k-mesh, spin-polarised): 45 s and 72 s (16×16×16 k-mesh for the non-self-consistent bands) on 16 vCPUs (AMD EPYC).", "pymatgen, Ewald sums of magnetic dipoles: 1 s on 4 vCPUs (AMD EPYC).", "Together these used 31 vCPU-minutes."]}}